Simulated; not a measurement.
{"material": "amorphous Lu₂O₃ on GaN", "family": "amorphous insulators on GaN and silicon carbide", "design": {"channel": "GaN", "host": "Lu", "guest": null, "share": 0.3, "nitrogen": 0}, "what": "one periodic stack of amorphous Lu₂O₃ and GaN(0001), with two interfaces", "formula": "Ga120Lu42H18N120O72", "method": "Quenched from the melt with the learned potential PET-MAD, and partly relaxed in r²SCAN with the channel's inner planes held. The barriers use this stack's line-up, HSE06 edges for the channel, and dielectric-dependent PBE0 edges for the vibrating glass. The channel is two mirrored halves, whose backs are capped with hydrogen and face each other across a gap.", "check_against_measurements": {"summary": "Barriers for holes were compared with 18 photoemission values from three groups, mostly of simple oxides on GaN. A change of insulator within one group's values was 0.63 eV off, against 1.03 eV for predicting no change, but among the metal oxides alone it was hardly better than predicting no change. Barriers for electrons failed the same check (1.6 eV off, no better than no change), and oxynitrides, the interface's own dipole and the other properties are unchecked.", "properties": {"barrier for holes": {"bar": "missed, with an error in a change of 0.63 eV, where 0.5 was allowed and predicting no change gives 1.03", "least_change_taken_as_resolved": "0.65 eV"}}, "failed": {"barrier for electrons": "an error in a change of 1.63 eV, against a bar of 0.50 and 1.60 for predicting no change"}}, "known_limit": "Against 12 measured cases on GaN and SiC, ten of this method's conduction edges were within about 0.8 eV, as often high as low. MgO's was about 3 eV too low, and that of an oxide of Al and Ti 1.5 eV too high. So a change in the barrier for electrons between insulators was no better than predicting none.", "caveats": ["By our own rule, a cell is partly crystallised if its cations' strongest Bragg peak is over half a perfect crystal's. Glassy ones have 0.15 to 0.4 of it, and some lie between.", "The hybrid's gaps of these glasses can miss those of real films by about 2 eV either way. Silica's is 9.9 eV against a measured 8.9 (Afanas'ev and Stesmans, 2000), and MgO's barriers on GaN are 2.3 eV for holes and 0.1 for electrons, against a measured 1.2 and 2.8 (Supardan and colleagues, 2019)."], "quench_ps": 13.8, "partly_crystallised": false, "strongest_bragg_peak_of_the_cations": 0.348, "barriers_ev": {"electrons": 1.322, "holes": 1.018}, "r2scan_gap_at_one_k_point_ev": 2.111, "largest_force_left_ev_angstrom": 0.047, "structure_from_learned_potential": {"lattice_angstrom": [[9.567, 5.524, 0.0], [-9.567, 5.524, 0.0], [0.0, 0.0, 45.099]], "sites_fractional": [["Ga", 0.9984, 0.4983, 0.6221], ["Ga", 0.166, 0.8331, 0.6229], ["Ga", 0.9982, 0.9975, 0.6231], ["Ga", 0.1631, 0.3301, 0.6237], ["Ga", 0.3315, 0.6632, 0.6227], ["Ga", 0.3304, 0.1644, 0.6211], ["Ga", 0.4983, 0.4977, 0.6212], ["Ga", 0.6642, 0.8287, 0.6227], ["Ga", 0.4975, 0.9924, 0.6201], ["Ga", 0.667, 0.3313, 0.6206], ["Ga", 0.8351, 0.6687, 0.6203], ["Ga", 0.8305, 0.1619, 0.6224], ["N", 0.1663, 0.6657, 0.6084], ["N", 0.3317, 0.9977, 0.6076], ["N", 0.1634, 0.1651, 0.6085], ["N", 0.3294, 0.4958, 0.6086], ["N", 0.4975, 0.8263, 0.6073], ["N", 0.4987, 0.3309, 0.6074], ["N", 0.6651, 0.6644, 0.6074], ["N", 0.8317, 0.996, 0.6083], ["N", 0.6653, 0.1632, 0.6077], ["N", 0.833, 0.499, 0.6076], ["N", 0.0017, 0.8351, 0.6075], ["N", 0.9981, 0.3303, 0.6084], ["Ga", 0.1669, 0.6669, 0.5649], ["Ga", 0.3327, 0.9994, 0.5644], ["Ga", 0.1658, 0.1666, 0.5648], ["Ga", 0.3324, 0.4993, 0.5649], ["Ga", 0.4998, 0.8319, 0.5643], ["Ga", 0.4998, 0.3331, 0.5642], ["Ga", 0.6664, 0.6667, 0.5643], ["Ga", 0.8333, 0.9993, 0.5649], ["Ga", 0.6669, 0.1663, 0.5643], ["Ga", 0.8337, 0.5, 0.5642], ["Ga", 0.0008, 0.8342, 0.5644], ["Ga", 0.0, 0.3329, 0.5649], ["N", 0.0, 0.5, 0.5503], ["N", 0.1667, 0.8333, 0.5503], ["N", 0.0, 0.0, 0.5503], ["N", 0.1667, 0.3333, 0.5503], ["N", 0.3333, 0.6667, 0.5503], ["N", 0.3333, 0.1667, 0.5503], ["N", 0.5, 0.5, 0.5503], ["N", 0.6667, 0.8333, 0.5503], ["N", 0.5, 0.0, 0.5503], ["N", 0.6667, 0.3333, 0.5503], ["N", 0.8333, 0.6667, 0.5503], ["N", 0.8333, 0.1667, 0.5503], ["Ga", 0.0, 0.5, 0.507], ["Ga", 0.1667, 0.8333, 0.507], ["Ga", 0.0, 0.0, 0.507], ["Ga", 0.1667, 0.3333, 0.507], ["Ga", 0.3333, 0.6667, 0.507], ["Ga", 0.3333, 0.1667, 0.507], ["Ga", 0.5, 0.5, 0.507], ["Ga", 0.6667, 0.8333, 0.507], ["Ga", 0.5, 0.0, 0.507], ["Ga", 0.6667, 0.3333, 0.507], ["Ga", 0.8333, 0.6667, 0.507], ["Ga", 0.8333, 0.1667, 0.507], ["N", 0.1667, 0.6667, 0.4928], ["N", 0.3333, 1.0, 0.4928], ["N", 0.1667, 0.1667, 0.4928], ["N", 0.3333, 0.5, 0.4928], ["N", 0.5, 0.8333, 0.4928], ["N", 0.5, 0.3333, 0.4928], ["N", 0.6667, 0.6667, 0.4928], ["N", 0.8333, 1.0, 0.4928], ["N", 0.6667, 0.1667, 0.4928], ["N", 0.8333, 0.5, 0.4928], ["N", 0.0, 0.8333, 0.4928], ["N", 1.0, 0.3333, 0.4928], ["Ga", 0.1667, 0.6667, 0.4494], ["Ga", 0.3333, 1.0, 0.4494], ["Ga", 0.1667, 0.1667, 0.4494], ["Ga", 0.3333, 0.5, 0.4494], ["Ga", 0.5, 0.8333, 0.4494], ["Ga", 0.5, 0.3333, 0.4494], ["Ga", 0.6667, 0.6667, 0.4494], ["Ga", 0.8333, 1.0, 0.4494], ["Ga", 0.6667, 0.1667, 0.4494], ["Ga", 0.8333, 0.5, 0.4494], ["Ga", 0.0, 0.8333, 0.4494], ["Ga", 1.0, 0.3333, 0.4494], ["N", 0.0, 0.5, 0.4352], ["N", 0.1667, 0.8333, 0.4352], ["N", 0.0, 0.0, 0.4352], ["N", 0.1667, 0.3333, 0.4352], ["N", 0.3333, 0.6667, 0.4352], ["N", 0.3333, 0.1667, 0.4352], ["N", 0.5, 0.5, 0.4352], ["N", 0.6667, 0.8333, 0.4352], ["N", 0.5, 0.0, 0.4352], ["N", 0.6667, 0.3333, 0.4352], ["N", 0.8333, 0.6667, 0.4352], ["N", 0.8333, 0.1667, 0.4352], ["Ga", 0.0, 0.5, 0.3918], ["Ga", 0.1667, 0.8333, 0.3918], ["Ga", 0.0, 0.0, 0.3918], ["Ga", 0.1667, 0.3333, 0.3918], ["Ga", 0.3333, 0.6667, 0.3918], ["Ga", 0.3333, 0.1667, 0.3918], ["Ga", 0.5, 0.5, 0.3918], ["Ga", 0.6667, 0.8333, 0.3918], ["Ga", 0.5, 0.0, 0.3918], ["Ga", 0.6667, 0.3333, 0.3918], ["Ga", 0.8333, 0.6667, 0.3918], ["Ga", 0.8333, 0.1667, 0.3918], ["N", 0.1667, 0.6667, 0.3776], ["N", 0.3333, 1.0, 0.3776], ["N", 0.1667, 0.1667, 0.3776], ["N", 0.3333, 0.5, 0.3776], ["N", 0.5, 0.8333, 0.3776], ["N", 0.5, 0.3333, 0.3776], ["N", 0.6667, 0.6667, 0.3776], ["N", 0.8333, 1.0, 0.3776], ["N", 0.6667, 0.1667, 0.3776], ["N", 0.8333, 0.5, 0.3776], ["N", 0.0, 0.8333, 0.3776], ["N", 1.0, 0.3333, 0.3776], ["H", 0.3333, 1.0, 0.355], ["H", 0.1667, 0.1667, 0.355], ["H", 0.3333, 0.5, 0.355], ["H", 0.5, 0.8333, 0.355], ["H", 0.6667, 0.6667, 0.355], ["H", 0.6667, 0.1667, 0.355], ["H", 0.8333, 0.5, 0.355], ["H", 0.0, 0.8333, 0.355], ["H", 1.0, 0.3333, 0.355], ["Ga", 0.9984, 0.5032, 0.0089], ["Ga", 0.1659, 0.8371, 0.999], ["Ga", 0.0038, 0.0038, 0.0003], ["Ga", 0.1645, 0.3404, 0.9998], ["Ga", 0.3376, 0.6713, 0.9993], ["Ga", 0.3336, 0.17, 0.0015], ["Ga", 0.4978, 0.501, 0.9991], ["Ga", 0.6703, 0.8388, 0.0005], ["Ga", 0.4991, 0.0033, 0.9987], ["Ga", 0.6648, 0.3373, 0.0004], ["Ga", 0.8338, 0.672, 0.0018], ["Ga", 0.8303, 0.1714, 0.9998], ["N", 0.1682, 0.6701, 0.0137], ["N", 0.3329, 0.001, 0.0142], ["N", 0.1666, 0.174, 0.0142], ["N", 0.3335, 0.5039, 0.0141], ["N", 0.5015, 0.8386, 0.0139], ["N", 0.5, 0.3374, 0.0149], ["N", 0.6637, 0.6682, 0.0142], ["N", 0.8367, 0.0071, 0.0142], ["N", 0.6638, 0.1694, 0.0141], ["N", 0.8318, 0.503, 0.0156], ["N", 0.0018, 0.8367, 0.0151], ["N", 0.9976, 0.3354, 0.015], ["Ga", 0.1694, 0.6696, 0.0582], ["Ga", 0.3339, 0.0002, 0.0574], ["Ga", 0.1666, 0.1674, 0.0575], ["Ga", 0.3339, 0.5005, 0.0573], ["Ga", 0.5007, 0.8346, 0.0572], ["Ga", 0.4999, 0.3341, 0.0578], ["Ga", 0.6654, 0.6666, 0.0575], ["Ga", 0.834, 0.0007, 0.0574], ["Ga", 0.6659, 0.1664, 0.0573], ["Ga", 0.831, 0.5, 0.0591], ["Ga", 0.0008, 0.8342, 0.0579], ["Ga", 0.9998, 0.3312, 0.0587], ["N", 0.0, 0.5, 0.0718], ["N", 0.1667, 0.8333, 0.0718], ["N", 0.0, 0.0, 0.0718], ["N", 0.1667, 0.3333, 0.0718], ["N", 0.3333, 0.6667, 0.0718], ["N", 0.3333, 0.1667, 0.0718], ["N", 0.5, 0.5, 0.0718], ["N", 0.6667, 0.8333, 0.0718], ["N", 0.5, 0.0, 0.0718], ["N", 0.6667, 0.3333, 0.0718], ["N", 0.8333, 0.6667, 0.0718], ["N", 0.8333, 0.1667, 0.0718], ["Ga", 0.0, 0.5, 0.1152], ["Ga", 0.1667, 0.8333, 0.1152], ["Ga", 0.0, 0.0, 0.1152], ["Ga", 0.1667, 0.3333, 0.1152], ["Ga", 0.3333, 0.6667, 0.1152], ["Ga", 0.3333, 0.1667, 0.1152], ["Ga", 0.5, 0.5, 0.1152], ["Ga", 0.6667, 0.8333, 0.1152], ["Ga", 0.5, 0.0, 0.1152], ["Ga", 0.6667, 0.3333, 0.1152], ["Ga", 0.8333, 0.6667, 0.1152], ["Ga", 0.8333, 0.1667, 0.1152], ["N", 0.1667, 0.6667, 0.1294], ["N", 0.3333, 1.0, 0.1294], ["N", 0.1667, 0.1667, 0.1294], ["N", 0.3333, 0.5, 0.1294], ["N", 0.5, 0.8333, 0.1294], ["N", 0.5, 0.3333, 0.1294], ["N", 0.6667, 0.6667, 0.1294], ["N", 0.8333, 1.0, 0.1294], ["N", 0.6667, 0.1667, 0.1294], ["N", 0.8333, 0.5, 0.1294], ["N", 0.0, 0.8333, 0.1294], ["N", 1.0, 0.3333, 0.1294], ["Ga", 0.1667, 0.6667, 0.1728], ["Ga", 0.3333, 1.0, 0.1728], ["Ga", 0.1667, 0.1667, 0.1728], ["Ga", 0.3333, 0.5, 0.1728], ["Ga", 0.5, 0.8333, 0.1728], ["Ga", 0.5, 0.3333, 0.1728], ["Ga", 0.6667, 0.6667, 0.1728], ["Ga", 0.8333, 1.0, 0.1728], ["Ga", 0.6667, 0.1667, 0.1728], ["Ga", 0.8333, 0.5, 0.1728], ["Ga", 0.0, 0.8333, 0.1728], ["Ga", 1.0, 0.3333, 0.1728], ["N", 0.0, 0.5, 0.187], ["N", 0.1667, 0.8333, 0.187], ["N", 0.0, 0.0, 0.187], ["N", 0.1667, 0.3333, 0.187], ["N", 0.3333, 0.6667, 0.187], ["N", 0.3333, 0.1667, 0.187], ["N", 0.5, 0.5, 0.187], ["N", 0.6667, 0.8333, 0.187], ["N", 0.5, 0.0, 0.187], ["N", 0.6667, 0.3333, 0.187], ["N", 0.8333, 0.6667, 0.187], ["N", 0.8333, 0.1667, 0.187], ["Ga", 0.0, 0.5, 0.2304], ["Ga", 0.1667, 0.8333, 0.2304], ["Ga", 0.0, 0.0, 0.2304], ["Ga", 0.1667, 0.3333, 0.2304], ["Ga", 0.3333, 0.6667, 0.2304], ["Ga", 0.3333, 0.1667, 0.2304], ["Ga", 0.5, 0.5, 0.2304], ["Ga", 0.6667, 0.8333, 0.2304], ["Ga", 0.5, 0.0, 0.2304], ["Ga", 0.6667, 0.3333, 0.2304], ["Ga", 0.8333, 0.6667, 0.2304], ["Ga", 0.8333, 0.1667, 0.2304], ["N", 0.1667, 0.6667, 0.2445], ["N", 0.3333, 1.0, 0.2445], ["N", 0.1667, 0.1667, 0.2445], ["N", 0.3333, 0.5, 0.2445], ["N", 0.5, 0.8333, 0.2445], ["N", 0.5, 0.3333, 0.2445], ["N", 0.6667, 0.6667, 0.2445], ["N", 0.8333, 1.0, 0.2445], ["N", 0.6667, 0.1667, 0.2445], ["N", 0.8333, 0.5, 0.2445], ["N", 0.0, 0.8333, 0.2445], ["N", 1.0, 0.3333, 0.2445], ["H", 0.3333, 1.0, 0.2672], ["H", 0.1667, 0.1667, 0.2672], ["H", 0.3333, 0.5, 0.2672], ["H", 0.5, 0.8333, 0.2672], ["H", 0.6667, 0.6667, 0.2672], ["H", 0.6667, 0.1667, 0.2672], ["H", 0.8333, 0.5, 0.2672], ["H", 0.0, 0.8333, 0.2672], ["H", 1.0, 0.3333, 0.2672], ["O", 0.9986, 0.9951, 0.6651], ["O", 0.4763, 0.0693, 0.8954], ["Lu", 0.4816, 0.3188, 0.7475], ["O", 0.688, 0.0239, 0.9102], ["O", 0.9969, 0.6578, 0.7176], ["Lu", 0.5927, 0.8947, 0.8016], ["O", 0.4872, 0.4829, 0.9577], ["Lu", 0.2121, 0.1426, 0.809], ["O", 0.9978, 0.4466, 0.9027], ["O", 0.6998, 0.9066, 0.845], ["O", 0.8077, 0.6049, 0.8436], ["O", 0.8576, 0.3152, 0.7297], ["O", 0.2978, 0.1896, 0.9018], ["O", 0.1604, 0.3248, 0.666], ["Lu", 0.4941, 0.1469, 0.68], ["O", 0.8419, 0.6571, 0.9025], ["O", 0.8343, 0.1559, 0.6632], ["O", 0.3234, 0.8137, 0.7189], ["O", 0.4753, 0.9421, 0.8361], ["O", 0.3277, 0.1586, 0.6623], ["Lu", 0.8626, 0.51, 0.7486], ["O", 0.341, 0.7335, 0.897], ["Lu", 0.182, 0.5389, 0.9291], ["O", 0.6587, 0.3662, 0.9003], ["O", 0.2943, 0.0555, 0.8442], ["Lu", 0.897, 0.05, 0.8214], ["Lu", 0.5177, 0.8229, 0.9309], ["O", 0.7599, 0.1136, 0.7921], ["Lu", 0.6527, 0.0562, 0.8655], ["Lu", 0.8625, 0.5032, 0.8778], ["O", 0.9555, 0.9041, 0.8417], ["Lu", 0.7585, 0.7576, 0.8685], ["O", 0.129, 0.7407, 0.8375], ["O", 0.3431, 0.6825, 0.9589], ["O", 0.1511, 0.8219, 0.6636], ["Lu", 0.1772, 0.1574, 0.6921], ["O", 0.8327, 0.8317, 0.7212], ["Lu", 0.9888, 0.8167, 0.6916], ["O", 0.5084, 0.1597, 0.7253], ["O", 0.1079, 0.1922, 0.8465], ["O", 0.5919, 0.6992, 0.9039], ["Lu", 0.4687, 0.24, 0.8715], ["Lu", 0.6747, 0.524, 0.9342], ["O", 0.9709, 0.4567, 0.8422], ["O", 0.0049, 0.9961, 0.9598], ["Lu", 0.3209, 0.0167, 0.9326], ["Lu", 0.8186, 0.9859, 0.6899], ["O", 0.0013, 0.4924, 0.6629], ["Lu", 0.8519, 0.0263, 0.9372], ["Lu", 0.1359, 0.5832, 0.8103], ["O", 0.4841, 0.6601, 0.7211], ["O", 0.3292, 0.1714, 0.9611], ["Lu", 0.3459, 0.4907, 0.6911], ["Lu", 0.8154, 0.3027, 0.8141], ["Lu", 0.2669, 0.931, 0.7528], ["Lu", 0.1116, 0.0358, 0.8753], ["O", 0.4987, 0.0124, 0.9566], ["Lu", 0.3203, 0.6602, 0.7505], ["Lu", 0.9772, 0.7642, 0.813], ["Lu", 0.3033, 0.3233, 0.937], ["Lu", 0.391, 0.5057, 0.8078], ["Lu", 0.292, 0.8673, 0.8657], ["O", 0.5558, 0.602, 0.8419], ["Lu", 0.6766, 0.5087, 0.6816], ["O", 0.3351, 0.3248, 0.7183], ["O", 0.6356, 0.2441, 0.8433], ["Lu", 0.9865, 0.8202, 0.9324], ["O", 0.5011, 0.4969, 0.6623], ["O", 0.6527, 0.3084, 0.7838], ["O", 0.1643, 0.4897, 0.7185], ["O", 0.1981, 0.7333, 0.7752], ["O", 0.482, 0.982, 0.775], ["O", 0.0956, 0.937, 0.7844], ["Lu", 0.6651, 0.1316, 0.7475], ["O", 0.2228, 0.4774, 0.78], ["O", 0.6849, 0.8599, 0.9601], ["O", 0.9987, 0.1571, 0.7197], ["O", 0.6739, 0.3553, 0.9602], ["O", 0.785, 0.8813, 0.7827], ["O", 0.1647, 0.8395, 0.9584], ["O", 0.8365, 0.6755, 0.6611], ["O", 0.817, 0.6261, 0.7817], ["O", 0.3299, 0.656, 0.6646], ["O", 0.4828, 0.7007, 0.7825], ["O", 0.6742, 0.497, 0.7277], ["Lu", 0.6481, 0.4786, 0.8125], ["O", 0.1617, 0.8936, 0.8995], ["Lu", 0.0696, 0.3585, 0.8656], ["Lu", 0.4778, 0.1168, 0.8085], ["O", 0.3502, 0.1428, 0.7761], ["O", 0.2595, 0.4385, 0.9012], ["O", 0.9626, 0.438, 0.7819], ["O", 0.051, 0.1663, 0.7843], ["O", 0.5266, 0.4896, 0.7768], ["Lu", 0.4985, 0.8336, 0.6908], ["Lu", 0.6664, 0.1955, 0.9326], ["Lu", 0.6606, 0.6904, 0.7533], ["O", 0.8353, 0.6666, 0.9618], ["O", 0.8621, 0.1906, 0.8503], ["O", 0.6585, 0.8326, 0.6633], ["O", 0.4247, 0.3209, 0.8266], ["O", 0.8277, 0.187, 0.9591], ["O", 0.6628, 0.9832, 0.7189], ["Lu", 0.0466, 0.3268, 0.7556], ["O", 0.9257, 0.9465, 0.9019], ["Lu", 0.1566, 0.6637, 0.6887], ["O", 0.1594, 0.3676, 0.9591], ["Lu", 0.9738, 0.3249, 0.6889], ["Lu", 0.4146, 0.607, 0.8752], ["Lu", 0.9757, 0.9856, 0.7535], ["O", 0.2532, 0.5257, 0.8411], ["O", 0.6604, 0.3292, 0.6623], ["O", 0.4903, 0.9787, 0.6608], ["O", 0.139, 0.9857, 0.7224]]}, "structure_after_r2scan": {"lattice_angstrom": [[9.567, 5.524, 0.0], [-9.567, 5.524, 0.0], [0.0, 0.0, 45.099]], "sites_fractional": [["Ga", 0.9999, 0.4969, 0.622], ["Ga", 0.167, 0.8311, 0.6228], ["Ga", 0.9998, 0.9962, 0.623], ["Ga", 0.1646, 0.3288, 0.6237], ["Ga", 0.333, 0.662, 0.6226], ["Ga", 0.3317, 0.163, 0.6209], ["Ga", 0.4995, 0.4968, 0.6208], ["Ga", 0.666, 0.8283, 0.6225], ["Ga", 0.4988, 0.9915, 0.62], ["Ga", 0.6677, 0.3303, 0.6206], ["Ga", 0.8361, 0.6676, 0.6203], ["Ga", 0.8323, 0.161, 0.6223], ["N", 0.1676, 0.6643, 0.6082], ["N", 0.3328, 0.9963, 0.6075], ["N", 0.1648, 0.164, 0.6084], ["N", 0.3305, 0.4946, 0.6083], ["N", 0.4989, 0.8257, 0.6072], ["N", 0.4997, 0.3298, 0.6072], ["N", 0.6665, 0.6637, 0.6072], ["N", 0.8335, 0.9954, 0.6081], ["N", 0.6667, 0.1625, 0.6077], ["N", 0.8341, 0.4979, 0.6076], ["N", 0.0027, 0.8336, 0.6075], ["N", 0.9996, 0.3292, 0.6082], ["Ga", 0.1671, 0.6667, 0.565], ["Ga", 0.3328, 0.9992, 0.5645], ["Ga", 0.1659, 0.1665, 0.565], ["Ga", 0.3324, 0.4992, 0.5649], ["Ga", 0.4998, 0.8318, 0.5644], ["Ga", 0.4999, 0.333, 0.5643], ["Ga", 0.6666, 0.6668, 0.5644], ["Ga", 0.8335, 0.9993, 0.565], ["Ga", 0.6671, 0.1662, 0.5645], ["Ga", 0.8338, 0.4999, 0.5644], ["Ga", 0.0009, 0.8342, 0.5646], ["Ga", 0.0003, 0.3328, 0.565], ["N", 0.0, 0.5, 0.5503], ["N", 0.1667, 0.8333, 0.5503], ["N", 0.0, 0.0, 0.5503], ["N", 0.1667, 0.3333, 0.5503], ["N", 0.3333, 0.6667, 0.5503], ["N", 0.3333, 0.1667, 0.5503], ["N", 0.5, 0.5, 0.5503], ["N", 0.6667, 0.8333, 0.5503], ["N", 0.5, 0.0, 0.5503], ["N", 0.6667, 0.3333, 0.5503], ["N", 0.8333, 0.6667, 0.5503], ["N", 0.8333, 0.1667, 0.5503], ["Ga", 0.0, 0.5, 0.507], ["Ga", 0.1667, 0.8333, 0.507], ["Ga", 0.0, 0.0, 0.507], ["Ga", 0.1667, 0.3333, 0.507], ["Ga", 0.3333, 0.6667, 0.507], ["Ga", 0.3333, 0.1667, 0.507], ["Ga", 0.5, 0.5, 0.507], ["Ga", 0.6667, 0.8333, 0.507], ["Ga", 0.5, 0.0, 0.507], ["Ga", 0.6667, 0.3333, 0.507], ["Ga", 0.8333, 0.6667, 0.507], ["Ga", 0.8333, 0.1667, 0.507], ["N", 0.1667, 0.6667, 0.4928], ["N", 0.3333, 1.0, 0.4928], ["N", 0.1667, 0.1667, 0.4928], ["N", 0.3333, 0.5, 0.4928], ["N", 0.5, 0.8333, 0.4928], ["N", 0.5, 0.3333, 0.4928], ["N", 0.6667, 0.6667, 0.4928], ["N", 0.8333, 1.0, 0.4928], ["N", 0.6667, 0.1667, 0.4928], ["N", 0.8333, 0.5, 0.4928], ["N", 0.0, 0.8333, 0.4928], ["N", 1.0, 0.3333, 0.4928], ["Ga", 0.1667, 0.6667, 0.4494], ["Ga", 0.3333, 1.0, 0.4494], ["Ga", 0.1667, 0.1667, 0.4494], ["Ga", 0.3333, 0.5, 0.4494], ["Ga", 0.5, 0.8333, 0.4494], ["Ga", 0.5, 0.3333, 0.4494], ["Ga", 0.6667, 0.6667, 0.4494], ["Ga", 0.8333, 1.0, 0.4494], ["Ga", 0.6667, 0.1667, 0.4494], ["Ga", 0.8333, 0.5, 0.4494], ["Ga", 0.0, 0.8333, 0.4494], ["Ga", 1.0, 0.3333, 0.4494], ["N", 0.0, 0.5, 0.4352], ["N", 0.1667, 0.8333, 0.4352], ["N", 0.0, 0.0, 0.4352], ["N", 0.1667, 0.3333, 0.4352], ["N", 0.3333, 0.6667, 0.4352], ["N", 0.3333, 0.1667, 0.4352], ["N", 0.5, 0.5, 0.4352], ["N", 0.6667, 0.8333, 0.4352], ["N", 0.5, 0.0, 0.4352], ["N", 0.6667, 0.3333, 0.4352], ["N", 0.8333, 0.6667, 0.4352], ["N", 0.8333, 0.1667, 0.4352], ["Ga", 0.0, 0.5, 0.3918], ["Ga", 0.1667, 0.8333, 0.3918], ["Ga", 0.0, 0.0, 0.3918], ["Ga", 0.1667, 0.3333, 0.3918], ["Ga", 0.3333, 0.6667, 0.3918], ["Ga", 0.3333, 0.1667, 0.3918], ["Ga", 0.5, 0.5, 0.3918], ["Ga", 0.6667, 0.8333, 0.3918], ["Ga", 0.5, 0.0, 0.3918], ["Ga", 0.6667, 0.3333, 0.3918], ["Ga", 0.8333, 0.6667, 0.3918], ["Ga", 0.8333, 0.1667, 0.3918], ["N", 0.1667, 0.6667, 0.3776], ["N", 0.3333, 1.0, 0.3776], ["N", 0.1667, 0.1667, 0.3776], ["N", 0.3333, 0.5, 0.3776], ["N", 0.5, 0.8333, 0.3776], ["N", 0.5, 0.3333, 0.3776], ["N", 0.6667, 0.6667, 0.3776], ["N", 0.8333, 1.0, 0.3776], ["N", 0.6667, 0.1667, 0.3776], ["N", 0.8333, 0.5, 0.3776], ["N", 0.0, 0.8333, 0.3776], ["N", 1.0, 0.3333, 0.3776], ["H", 0.3333, 1.0, 0.355], ["H", 0.1667, 0.1667, 0.355], ["H", 0.3333, 0.5, 0.355], ["H", 0.5, 0.8333, 0.355], ["H", 0.6667, 0.6667, 0.355], ["H", 0.6667, 0.1667, 0.355], ["H", 0.8333, 0.5, 0.355], ["H", 0.0, 0.8333, 0.355], ["H", 1.0, 0.3333, 0.355], ["Ga", 0.9989, 0.5031, 0.0084], ["Ga", 0.1668, 0.837, 0.9987], ["Ga", 0.0047, 0.0037, 0.0004], ["Ga", 0.1653, 0.3401, 0.9997], ["Ga", 0.3387, 0.6712, 0.9991], ["Ga", 0.3342, 0.1694, 0.0015], ["Ga", 0.4986, 0.5007, 0.9989], ["Ga", 0.6715, 0.8388, 0.0003], ["Ga", 0.5001, 0.0033, 0.9984], ["Ga", 0.6654, 0.3375, 0.0], ["Ga", 0.8345, 0.6719, 0.0014], ["Ga", 0.8314, 0.1719, 0.9995], ["N", 0.1692, 0.6701, 0.0136], ["N", 0.3339, 0.0007, 0.0141], ["N", 0.1677, 0.174, 0.0143], ["N", 0.3344, 0.5037, 0.014], ["N", 0.5028, 0.8388, 0.0137], ["N", 0.5007, 0.3373, 0.0149], ["N", 0.6646, 0.6681, 0.014], ["N", 0.8376, 0.0074, 0.0142], ["N", 0.6648, 0.1697, 0.0139], ["N", 0.8324, 0.503, 0.0154], ["N", 0.0025, 0.8364, 0.015], ["N", 0.9986, 0.3356, 0.015], ["Ga", 0.1695, 0.6696, 0.058], ["Ga", 0.334, 0.0001, 0.0572], ["Ga", 0.1667, 0.1676, 0.0574], ["Ga", 0.3341, 0.5005, 0.0571], ["Ga", 0.5008, 0.8348, 0.057], ["Ga", 0.5, 0.3342, 0.0576], ["Ga", 0.6654, 0.6665, 0.0573], ["Ga", 0.834, 0.0009, 0.0572], ["Ga", 0.6658, 0.1664, 0.0571], ["Ga", 0.8311, 0.5, 0.0587], ["Ga", 0.0008, 0.8341, 0.0577], ["Ga", 0.9998, 0.3313, 0.0585], ["N", 0.0, 0.5, 0.0718], ["N", 0.1667, 0.8333, 0.0718], ["N", 0.0, 0.0, 0.0718], ["N", 0.1667, 0.3333, 0.0718], ["N", 0.3333, 0.6667, 0.0718], ["N", 0.3333, 0.1667, 0.0718], ["N", 0.5, 0.5, 0.0718], ["N", 0.6667, 0.8333, 0.0718], ["N", 0.5, 0.0, 0.0718], ["N", 0.6667, 0.3333, 0.0718], ["N", 0.8333, 0.6667, 0.0718], ["N", 0.8333, 0.1667, 0.0718], ["Ga", 0.0, 0.5, 0.1152], ["Ga", 0.1667, 0.8333, 0.1152], ["Ga", 0.0, 0.0, 0.1152], ["Ga", 0.1667, 0.3333, 0.1152], ["Ga", 0.3333, 0.6667, 0.1152], ["Ga", 0.3333, 0.1667, 0.1152], ["Ga", 0.5, 0.5, 0.1152], ["Ga", 0.6667, 0.8333, 0.1152], ["Ga", 0.5, 0.0, 0.1152], ["Ga", 0.6667, 0.3333, 0.1152], ["Ga", 0.8333, 0.6667, 0.1152], ["Ga", 0.8333, 0.1667, 0.1152], ["N", 0.1667, 0.6667, 0.1294], ["N", 0.3333, 1.0, 0.1294], ["N", 0.1667, 0.1667, 0.1294], ["N", 0.3333, 0.5, 0.1294], ["N", 0.5, 0.8333, 0.1294], ["N", 0.5, 0.3333, 0.1294], ["N", 0.6667, 0.6667, 0.1294], ["N", 0.8333, 1.0, 0.1294], ["N", 0.6667, 0.1667, 0.1294], ["N", 0.8333, 0.5, 0.1294], ["N", 0.0, 0.8333, 0.1294], ["N", 1.0, 0.3333, 0.1294], ["Ga", 0.1667, 0.6667, 0.1728], ["Ga", 0.3333, 1.0, 0.1728], ["Ga", 0.1667, 0.1667, 0.1728], ["Ga", 0.3333, 0.5, 0.1728], ["Ga", 0.5, 0.8333, 0.1728], ["Ga", 0.5, 0.3333, 0.1728], ["Ga", 0.6667, 0.6667, 0.1728], ["Ga", 0.8333, 1.0, 0.1728], ["Ga", 0.6667, 0.1667, 0.1728], ["Ga", 0.8333, 0.5, 0.1728], ["Ga", 0.0, 0.8333, 0.1728], ["Ga", 1.0, 0.3333, 0.1728], ["N", 0.0, 0.5, 0.187], ["N", 0.1667, 0.8333, 0.187], ["N", 0.0, 0.0, 0.187], ["N", 0.1667, 0.3333, 0.187], ["N", 0.3333, 0.6667, 0.187], ["N", 0.3333, 0.1667, 0.187], ["N", 0.5, 0.5, 0.187], ["N", 0.6667, 0.8333, 0.187], ["N", 0.5, 0.0, 0.187], ["N", 0.6667, 0.3333, 0.187], ["N", 0.8333, 0.6667, 0.187], ["N", 0.8333, 0.1667, 0.187], ["Ga", 0.0, 0.5, 0.2304], ["Ga", 0.1667, 0.8333, 0.2304], ["Ga", 0.0, 0.0, 0.2304], ["Ga", 0.1667, 0.3333, 0.2304], ["Ga", 0.3333, 0.6667, 0.2304], ["Ga", 0.3333, 0.1667, 0.2304], ["Ga", 0.5, 0.5, 0.2304], ["Ga", 0.6667, 0.8333, 0.2304], ["Ga", 0.5, 0.0, 0.2304], ["Ga", 0.6667, 0.3333, 0.2304], ["Ga", 0.8333, 0.6667, 0.2304], ["Ga", 0.8333, 0.1667, 0.2304], ["N", 0.1667, 0.6667, 0.2445], ["N", 0.3333, 1.0, 0.2445], ["N", 0.1667, 0.1667, 0.2445], ["N", 0.3333, 0.5, 0.2445], ["N", 0.5, 0.8333, 0.2445], ["N", 0.5, 0.3333, 0.2445], ["N", 0.6667, 0.6667, 0.2445], ["N", 0.8333, 1.0, 0.2445], ["N", 0.6667, 0.1667, 0.2445], ["N", 0.8333, 0.5, 0.2445], ["N", 0.0, 0.8333, 0.2445], ["N", 1.0, 0.3333, 0.2445], ["H", 0.3333, 1.0, 0.2672], ["H", 0.1667, 0.1667, 0.2672], ["H", 0.3333, 0.5, 0.2672], ["H", 0.5, 0.8333, 0.2672], ["H", 0.6667, 0.6667, 0.2672], ["H", 0.6667, 0.1667, 0.2672], ["H", 0.8333, 0.5, 0.2672], ["H", 0.0, 0.8333, 0.2672], ["H", 1.0, 0.3333, 0.2672], ["O", 0.0028, 0.9918, 0.6647], ["O", 0.4813, 0.0692, 0.8955], ["Lu", 0.4868, 0.3147, 0.7474], ["O", 0.6906, 0.0214, 0.9104], ["O", 0.9982, 0.6513, 0.7168], ["Lu", 0.6005, 0.8892, 0.8021], ["O", 0.4879, 0.482, 0.9576], ["Lu", 0.2194, 0.1405, 0.8091], ["O", 0.0008, 0.4451, 0.9028], ["O", 0.7077, 0.9067, 0.8455], ["O", 0.8105, 0.6031, 0.8433], ["O", 0.8619, 0.3113, 0.7297], ["O", 0.3023, 0.1873, 0.9021], ["O", 0.1644, 0.322, 0.6657], ["Lu", 0.495, 0.1438, 0.6804], ["O", 0.8482, 0.6569, 0.9022], ["O", 0.8402, 0.1541, 0.6629], ["O", 0.3281, 0.8111, 0.7185], ["O", 0.4801, 0.9371, 0.8365], ["O", 0.329, 0.1543, 0.6617], ["Lu", 0.8674, 0.5056, 0.7483], ["O", 0.347, 0.7309, 0.8968], ["Lu", 0.1852, 0.5378, 0.9288], ["O", 0.6613, 0.3659, 0.9001], ["O", 0.3005, 0.0534, 0.8442], ["Lu", 0.9051, 0.0507, 0.822], ["Lu", 0.5217, 0.8203, 0.9306], ["O", 0.7656, 0.1089, 0.7922], ["Lu", 0.658, 0.0543, 0.8657], ["Lu", 0.8645, 0.5005, 0.8776], ["O", 0.9617, 0.9029, 0.8416], ["Lu", 0.7625, 0.7553, 0.8681], ["O", 0.1342, 0.7395, 0.8371], ["O", 0.3468, 0.6822, 0.9588], ["O", 0.1524, 0.8157, 0.6632], ["Lu", 0.1807, 0.1539, 0.6923], ["O", 0.8374, 0.8288, 0.721], ["Lu", 0.992, 0.8126, 0.6918], ["O", 0.5101, 0.1519, 0.7258], ["O", 0.113, 0.1912, 0.8468], ["O", 0.5959, 0.691, 0.9047], ["Lu", 0.4718, 0.239, 0.8712], ["Lu", 0.676, 0.5263, 0.9333], ["O", 0.9753, 0.4558, 0.8421], ["O", 0.0071, 0.9957, 0.96], ["Lu", 0.3248, 0.0161, 0.9322], ["Lu", 0.8241, 0.9836, 0.69], ["O", 0.0064, 0.4888, 0.6625], ["Lu", 0.8561, 0.0276, 0.9373], ["Lu", 0.1409, 0.5806, 0.8101], ["O", 0.4909, 0.6582, 0.7204], ["O", 0.3294, 0.1683, 0.9613], ["Lu", 0.3499, 0.4883, 0.6913], ["Lu", 0.8205, 0.2986, 0.8138], ["Lu", 0.2735, 0.9285, 0.7527], ["Lu", 0.1153, 0.0343, 0.8754], ["O", 0.5015, 0.0122, 0.9565], ["Lu", 0.3276, 0.6585, 0.7505], ["Lu", 0.9813, 0.7623, 0.8127], ["Lu", 0.3042, 0.3201, 0.9371], ["Lu", 0.3982, 0.5043, 0.8082], ["Lu", 0.2957, 0.8643, 0.8655], ["O", 0.5617, 0.6074, 0.8419], ["Lu", 0.677, 0.5077, 0.6818], ["O", 0.346, 0.3216, 0.7168], ["O", 0.6403, 0.2437, 0.843], ["Lu", 0.9895, 0.8201, 0.9322], ["O", 0.5027, 0.4955, 0.6616], ["O", 0.6592, 0.304, 0.7834], ["O", 0.1702, 0.4863, 0.7183], ["O", 0.2029, 0.7298, 0.7748], ["O", 0.4883, 0.9754, 0.775], ["O", 0.1035, 0.9354, 0.7842], ["Lu", 0.6699, 0.1273, 0.7476], ["O", 0.2302, 0.4757, 0.7799], ["O", 0.6882, 0.8601, 0.9601], ["O", 0.0047, 0.1547, 0.7195], ["O", 0.6739, 0.3551, 0.9599], ["O", 0.7924, 0.877, 0.7828], ["O", 0.167, 0.8378, 0.9582], ["O", 0.8379, 0.6727, 0.6609], ["O", 0.8222, 0.6213, 0.7814], ["O", 0.3341, 0.6539, 0.6642], ["O", 0.4919, 0.6976, 0.7819], ["O", 0.679, 0.4919, 0.7278], ["Lu", 0.6536, 0.4714, 0.812], ["O", 0.1655, 0.8911, 0.8994], ["Lu", 0.0748, 0.3578, 0.8657], ["Lu", 0.4839, 0.1096, 0.8085], ["O", 0.3582, 0.1406, 0.7766], ["O", 0.26, 0.4339, 0.9011], ["O", 0.9688, 0.4348, 0.7818], ["O", 0.0581, 0.1642, 0.7842], ["O", 0.5323, 0.4852, 0.7769], ["Lu", 0.5028, 0.8318, 0.6908], ["Lu", 0.6678, 0.1955, 0.9322], ["Lu", 0.667, 0.6869, 0.7534], ["O", 0.8367, 0.6656, 0.9615], ["O", 0.8675, 0.1897, 0.8506], ["O", 0.6635, 0.8334, 0.6629], ["O", 0.4288, 0.3222, 0.8271], ["O", 0.8299, 0.1881, 0.959], ["O", 0.668, 0.9824, 0.7182], ["Lu", 0.053, 0.3247, 0.7556], ["O", 0.9293, 0.9464, 0.902], ["Lu", 0.1608, 0.6601, 0.6889], ["O", 0.1598, 0.3647, 0.959], ["Lu", 0.9779, 0.3221, 0.689], ["Lu", 0.4192, 0.6028, 0.8754], ["Lu", 0.9817, 0.9831, 0.7537], ["O", 0.2579, 0.5232, 0.8413], ["O", 0.6594, 0.3277, 0.6621], ["O", 0.4937, 0.9777, 0.6606], ["O", 0.1442, 0.9822, 0.722]]}, "definitions": "The barrier for holes is the channel's valence edge less the insulator's, and that for electrons is the insulator's conduction edge less the channel's. By our own rule, the glass's valence edge passes over one filled level for every 20 anions, which in oxides usually puts it 0.2 to 0.7 eV under the highest, and with nitrogen can put it further. Its conduction edge passes over up to as many empty levels that are spread over fewer than ten atoms.", "run_times": ["r²SCAN and HSE06 on the channel's crystal (4 atoms): 11 s on 16 vCPUs (Intel Xeon).", "melt, quench and vibrations of the glass with PET-MAD, 6 runs (100 atoms): 776 to 1,995 s each on 4 vCPUs (AMD EPYC, Intel Xeon).", "r²SCAN relaxation of the glass in the DFT code, 6 runs (100 atoms): 135 to 831 s each on 16 vCPUs (AMD EPYC).", "levels of the glass in the DFT code, once with HSE06 and twice with dielectric-dependent PBE0, 6 runs (100 atoms): 531 to 915 s each on 16 vCPUs (AMD EPYC, Intel Xeon).", "melt and quench of the insulator on the channel with PET-MAD, 10 runs (282 atoms): 927 to 1,490 s each on 16 vCPUs (AMD EPYC, Intel Xeon).", "r²SCAN relaxation of the stack in the DFT code, 10 runs (372 atoms): 522 to 784 s each on 16 vCPUs (AMD EPYC, Intel Xeon)."]}